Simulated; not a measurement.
{"formula": "SrCrO4", "space_group": "P2_1/c", "property": "vacancy", "of": {"defect": "O vacancy", "site": ["O", "4e", 0.33, 0.6019, 0.0238], "charge": 0}, "method": {"name": "r²SCAN supercell, relaxed in a fixed cell", "program": "dft", "known_error": "In 25 pure metals the vacancy's energy was 0.3 eV from the measured one on average and up to 1.1 eV off, and O's in twelve oxides 0.8 eV and up to 1.9; no alloy or metallic compound was checked, and of magnetic compounds only two oxides, whose O vacancies were 0.3 and 0.9 eV too high."}, "notes": ["It is in a supercell of 72 atoms that repeats every 10.0 Å.", "In the compound the chemical potential of O is at most its element's, and wherever it is lower, the vacancy costs less by as much.", "Only the neutral defect was calculated, though in a crystal with a gap a charged one may cost less.", "An element's sites are numbered in the order in which the structure lists them.", "The remaining notes are on the crystal's structure and ground state.", "In a chromate or an alkali metal's vanadate, the gap in r²SCAN can be too wide, as four were by 15 to 23% in our tests."], "values": {"formation_energy_with_its_atom_put_in_its_element_eV": 3.15, "element_as": "O₂ molecules", "change_of_net_moment_muB": 2.0}, "structure": {"cell": {"a": 6.734, "b": 7.392, "c": 8.595, "beta": 126.57}, "sites": [["Sr", "4e", 0.1709, 0.1578, 0.2731], ["Cr", "4e", 0.3119, 0.6652, 0.1971], ["O", "4e", 0.1199, 0.6618, 0.6197], ["O", "4e", 0.2003, 0.5046, 0.2568], ["O", "4e", 0.33, 0.6019, 0.0238], ["O", "4e", 0.4071, 0.2202, 0.1217]], "relaxed_in": "r²SCAN", "starting_structure": "a measured one from the Crystallography Open Database"}, "ground_state": {"method": "r²SCAN", "program": "dft", "energy_above_hull_meV_per_atom": 0, "magnetic_order": "none"}, "notes_on_the_results": {"notes": ["Of the sites that DFT relaxed, the cheapest is O3.", "The atom was taken from O1, but on relaxing, a neighbour on O3 moves into its place.", "The crystal's gap in r²SCAN is 3.12 eV, and the vacancy leaves 2.0 electrons in it, about 2.4 eV above the valence band. Further filled levels lie up to about 0.2 eV above the valence band.", "One Sr lies 7.6 Å away, about as far as the supercell reaches, yet its bond to one O, which is 5.6 Å from the defect, goes from 2.93 to 2.83 Å. So the distortion may be that of the defect and its copies together, and a lone one's may differ. A learned potential (PET-OMat) gave DFT its first guesses, and found no other low minimum by pushing the atoms around this vacancy. Also relaxed: O4 from its first guess, 0.24 eV higher (its largest move is O's 2.20 Å, its shortest new contact is Cr–O at 1.81 Å and its highest filled level lies about 2.5 eV above the valence band); O3 from its first guess, 0.24 eV higher (its largest move is O's 2.15 Å, its shortest new contact is Cr–O at 1.82 Å and its highest filled level lies about 2.5 eV above the valence band); O4 from the undistorted crystal, 0.71 eV higher (its largest move is O's 0.34 Å and its highest filled level lies about 2.4 eV above the valence band); O3 from the undistorted crystal, 0.71 eV higher; O1 from the undistorted crystal, 0.87 eV higher; O2 from the undistorted crystal, 0.94 eV higher."]}, "run_times": {"this_property": ["The learned potential PET-OMat, relaxations of a supercell with a vacancy (71 atoms, 4 defect positions): 2.4 min on 16 vCPUs (Intel Xeon).", "r²SCAN relaxation in a fixed cell, 13 runs (8 k-points): from 24 s (71 atoms, 7 steps) to 1.8 min (71 atoms, spin-polarised, 8 steps) on 16 vCPUs (AMD EPYC), summing to 12 min.", "r²SCAN single point, 22 runs (71 atoms, spin-polarised): from 31 s (8 k-points) to 73 s (18 k-points) on 16 vCPUs (AMD EPYC), summing to 18 min.", "r²SCAN single point, 2 runs (24 atoms): 12 s (24 k-points) and 24 s (54 k-points) on 4 vCPUs (AMD EPYC).", "Together these used 8.9 vCPU-hours.", "Its runs, timed or not, include those on the perfect crystal, but not any shared ones behind its element's energy."]}}